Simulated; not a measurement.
{"formula": "Bi12TiO20", "space_group": "I23", "property": "the elastic constants, and the bulk, shear and Young's moduli", "method": {"name": "small strains, starting from the crystal as relaxed in vdW-DF3-opt2", "program": "VASP 6.6.1", "run_in": "vdW-DF3-opt2", "as_run": ["VASP strained the relaxed crystal, in vdW-DF3-opt2."], "in_general": "The cell is strained slightly along each independent direction, its atoms are relaxed, and the elastic constants are read from the stresses, in the ground state's own method and magnetic order. The moduli are Hill's means for a dense polycrystal at 0 K. They say how a perfect crystal gives at first, and nothing of when it yields or breaks. Our DFT code, VASP or ABINIT gives the forces and stresses, and our own scripts fit the constants to them. Outside our DFT code they also relax the atoms, and they correct VASP's stress for its cutoff."}, "notes": ["VASP strained the relaxed crystal, in vdW-DF3-opt2."], "values": {"bulk_modulus_in_GPa": 60, "shear_modulus_in_GPa": 33, "Young's_modulus_in_GPa": 84}, "structure": {"cell": {"a": 10.194}, "sites": [["Bi", "24f", 0.0138, 0.1764, 0.3192], ["Ti", "2a", 0, 0, 0], ["O", "8c", 0.1937, 0.1937, 0.1937], ["O", "8c", 0.3963, 0.3963, 0.3963], ["O", "24f", 0.0119, 0.3678, 0.754]], "relaxed_in": "vdW-DF3-opt2", "starting_structure": "a calculated one from the Materials Project"}, "notes_on_the_results": {"notes": ["Elastic constants in GPa (atoms relaxed under strains of about 1%): C₁₁ = 124, C₁₂ = 27.6, C₄₄ = 25.4.", "A polycrystal, by Hill's mean: bulk modulus 59.8 GPa, shear modulus 33.0 GPa, Young's modulus 83.6 GPa, Poisson's ratio 0.27."]}, "run_times": {"this_calculation": ["The learned potential PET-OMat, finite-difference Hessian to precondition DFT's relaxation, 3 runs (33 atoms): 7 to 10 s each on 4 vCPUs (AMD EPYC), summing to 27 s.", "VASP, vdW-DF3-opt2 relaxation in a fixed cell for the elastic constants, 3 runs (33 atoms, 32 k-points): from 5.9 min (2 steps) to 19 min (4 steps) on 32 vCPUs, summing to 34 min.", "Together these used 18 vCPU-hours."]}}